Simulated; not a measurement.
{"formula": "Ac3AuSiS7", "space_group": "P6_3", "property": "relaxed structure and formation energy", "method": {"name": "r²SCAN+rVV10", "program": "dft", "known_error": "On compounds with a large volume per atom in our tests, it missed measured formation enthalpies by 0.06 eV per atom and volumes by 1.7% on average."}, "notes": ["A learned potential took the relaxation's first steps, and DFT finished it. No distortion of lower symmetry was looked for, except any that an order of spins or orbitals brings, so the crystal may be unstable against one.", "The values with spin–orbit coupling rest on a further run, with no atom moved. All the others leave it out.", "The hull is built from a list of measured and predicted phases of these elements, in the same method. Most of those were relaxed by a learned potential and then loosely by DFT, which in a few left the potential's cell as it was.", "In our tests the cohesive energies of 22 transition metals missed by 0.4 eV per atom on average, and a compound carries its elements' errors in proportion.", "A label such as S1 counts that element's sites, in the structure's order.", "The formation energy is relative to fcc Au, fcc Ac, diamond Si and orthorhombic S₈.", "Our list of phases has no other structure of this formula, so none was compared.", "Actinium has no stable isotope, so this crystal is radioactive.", "The gap in r²SCAN+rVV10 is typically 20 to 30% too narrow, by our tests.", "With spin–orbit coupling a gap in r²SCAN+rVV10 is usually too narrow, so it needn't be nearer the real one than the gap without."], "values": {"formation_energy_eV_per_atom": -1.899, "energy_above_hull_meV_per_atom": 0, "cohesive_energy_eV_per_atom": 5.37, "band_gap_eV": 2.19, "gap_is_direct": true, "least_direct_gap_eV": 2.19, "density_g_per_cm3": 6.37, "volume_Å3_per_atom": 24.57, "magnetic_order": "none", "formation_energy_with_spin_orbit_eV_per_atom": -1.893, "band_gap_with_spin_orbit_eV": 2.08, "least_direct_gap_with_spin_orbit_eV": 2.08, "dimensions_of_bonding": 3, "is_polar": true, "nearest_neighbours_Å": {"Si–S": 2.11, "Au–S": 2.45, "Ac–S": 3.01}, "neighbours": {"Au": "3 S at 2.45 Å, 2 Au at 2.98 Å and 3 Ac at 3.39 Å [AuS₃ trigonal plane]", "Ac": "8 S at 3.01 to 3.22 Å and 1 Au at 3.39 Å", "Si": "4 S (1 at 2.11 and 3 at 2.14 Å) [SiS₄ tetrahedron]", "S1": "1 Si at 2.11 Å and 3 Ac at 3.22 Å", "S2": "1 Au at 2.45 Å and 4 Ac at 3.01 to 3.16 Å", "S3": "1 Si at 2.14 Å and 3 Ac (1 at 3.01, 1 at 3.15 and 1 at 3.16 Å)"}, "shortest_distances_of_other_pairs_Å": {"Ac–Si": 3.83}, "lowest_mixture_of_other_formulas": [{"formula": "Ac2SiS5", "space_group": "P2_1/c", "share_of_atoms": 0.667, "formation_energy_eV_per_atom": -1.977, "structure_is_by_analogy": true}, {"formula": "AcS2", "space_group": "Pnma", "share_of_atoms": 0.25, "formation_energy_eV_per_atom": -2.207, "structure_is_by_analogy": true}, {"formula": "Au", "share_of_atoms": 0.083}], "energy_above_that_mixture_meV_per_atom": -29}, "structure": {"cell": {"a": 10.696, "c": 5.95}, "sites": [["Au", "2a", 0, 0, 0], ["Ac", "6c", 0.1198, 0.3588, 0.0175], ["Si", "2b", "1/3", "2/3", 0.6013], ["S", "2b", "1/3", "2/3", 0.2465], ["S", "6c", 0.0845, 0.2596, 0.5094], ["S", "6c", 0.1226, 0.594, 0.7361]], "relaxed_in": "r²SCAN+rVV10", "before_relaxation": {"source": "a guess, made by putting other elements into another crystal's structure, and relaxing or resizing it with learned potentials", "space_group": "P6_3", "cell": {"a": 10.769, "c": 5.975}, "sites": [["Au", "2a", 0, 0, 0], ["Ac", "6c", 0.1172, 0.3535, 0.0359], ["Si", "2b", "1/3", "2/3", 0.6179], ["S", "2b", "1/3", "2/3", 0.2641], ["S", "6c", 0.0841, 0.2602, 0.5264], ["S", "6c", 0.1235, 0.5943, 0.753]]}}, "notes_on_the_results": {"notes": ["Through its 3 S, Au shares edges with 3 Ac, and corners with 6 Ac. Through its 8 S, Ac shares faces with 2 Ac, edges with 1 Au, 4 Ac and 1 Si, and corners with 2 Au, 6 Ac and 2 Si. Through its 4 S, Si shares edges with 3 Ac, and corners with 6 Ac.", "The relaxed crystal is itself among the listed phases, one built by analogy with a form of La₃AgSiS₇.", "No moments survive from a start with parallel spins.", "The band gap is direct, at K."]}, "run_times": {"relaxation_and_ground_state": ["The learned potential PET-MAD, first guess at the structure, which DFT may not use (24 atoms): 16 s on 4 vCPUs (AMD EPYC).", "r²SCAN+rVV10 single point, 2 runs (24 atoms): 61 s (112 k-points) and 85 s (36 k-points, spin-polarised) on 16 vCPUs (Intel Xeon).", "r²SCAN+rVV10 single point (24 atoms, 16 k-points): 46 s on 4 vCPUs (Intel Xeon).", "r²SCAN+rVV10 relaxation (24 atoms, 36 k-points, 7 steps): 2.9 min on 16 vCPUs (Intel Xeon).", "r²SCAN+rVV10 single point with band energies, 2 runs (24 atoms, 36 k-points): 71 s (bands at 17 k-points) and 1.9 min (bands at 36 k-points) on 16 vCPUs (Intel Xeon).", "r²SCAN+rVV10+SOC single point with band energies, 2 runs (24 atoms, 16 k-points): 4.2 min (bands at 10 k-points) and 24 min (with a search for the band edges over many further k-points) on 16 vCPUs (Intel Xeon).", "Together these used 9.8 vCPU-hours."]}}